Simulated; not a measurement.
{"material": "amorphous Ge₁₆Ag₁₂Te₇₂", "family": "selector and phase-change alloys", "design": {"base": "Te", "second": "Ag", "second_percent": 12, "third": "Ge", "third_percent": 16, "fourth": null, "fourth_percent": 0}, "nominal_atomic_percent": {"Ag": 12.0, "Ge": 16.0, "Te": 72.0}, "method": "One cell of this glass, which learned potentials quenched from the melt and DFT then relaxed. One cell's values scatter about the glass's. The melts were cooled under a load, which was chosen to bring six trial glasses near their measured densities. So fast a quench leaves more disorder than a real glass has, and the composition may really crystallise or unmix. VASP then calculated the cells in r²SCAN+rVV10 at one k-point, without spin. A cell counts as relaxed if no force is over 0.15 eV/Å. A learned potential proposes how the ions follow a strain or a field, and directions in which it slides are pinned. That can leave one cell's modulus a fifth too high. The moduli are Voigt's averages, an upper bound. Neighbours are counted within 0.4 Å of the sum of their covalent radii but not across four-membered rings, and their means are over the atoms. The mean bond length averages each kind of bond's median. The formation energy is from the elements' crystals and molecules, whose runs had their own cutoff and k-meshes, with no correction. The electrons' responses are plain r²SCAN's. The spectrum is of independent electrons on a finer mesh, with the empty bands raised by HSE06's shift. Tauc's line is fitted where α is 100,000 to 400,000 per cm. The index is at 1550 nm, from that spectrum alone. The index leaves out the defects' absorption, below the Tauc gap or under 0.25 eV in r²SCAN. A nearly gapless cell's index can be a fifth from the others'.", "check_against_measurements": {"summary": "Against measurements on chalcogenide films and glasses, this method's mean error, and its root-mean-square error in a change, were: density 3% low and 4% (32 cases, and 1 with no value); Young's modulus 14% low and 20% (32 cases); index 7% high and 11% (18 cases); dielectric constant κ 4% high and 24% (8 cases, and 2 with no value); Tauc gap 22% low and 29% (27 cases). Over amorphous materials of all sorts, they were 1% high and 2% for 50 bond lengths, and 1% high and 13% for 53 coordination numbers. Between like materials the Tauc gap did no better than predicting no change. There were too few cases to judge dielectric constant κ. No formation energy or thermal conductivity was compared.", "properties": {"density": {"bar": "met", "least_change_taken_as_resolved": "10%"}, "Young's modulus": {"bar": "missed, with an error in a change of 20%, against a bar of 13% and 44% for predicting no change", "least_change_taken_as_resolved": "22%"}, "refractive index": {"bar": "missed, with an error in a change of 11%, against a bar of 3.5% and 22% for predicting no change", "least_change_taken_as_resolved": "13%"}, "mean bond length": {"bar": "missed, with an error in a change of 2.7% among films, against a bar of 2% and 22% for predicting no change", "least_change_taken_as_resolved": "4%"}, "mean coordination number": {"bar": "missed, with an error in a change of 13% (15% among films), against a bar of 10% and 69% for predicting no change", "least_change_taken_as_resolved": "17%"}}, "failed": {"Tauc gap, between like materials": "an error in a change of 29%, against a bar of 9% and 24% for predicting no change"}}, "atoms_in_the_cell": {"Ag": 12, "Ge": 16, "Te": 72}, "density_g_per_cm3": 6.012, "youngs_modulus_gpa": 26.231, "mean_coordination": 3.2, "mean_bond_length_angstrom": 2.802, "formation_energy_ev_per_atom": 0.067, "bulk_modulus_gpa": 19.886, "shear_modulus_gpa": 10.245, "failures": [], "structure_from_the_learned_potential": {"cubic_cell_side_angstrom": 14.531, "positions_angstrom": {"Ag": [[11.797, 4.207, 13.453], [11.502, 0.676, 9.627], [0.551, 10.491, 0.124], [13.4, 11.58, 2.398], [13.433, 12.099, 13.062], [3.175, 1.627, 6.737], [8.609, 1.674, 1.224], [1.179, 7.731, 13.679], [7.626, 8.424, 12.376], [2.377, 4.683, 10.03], [3.721, 10.769, 8.455], [2.791, 0.639, 1.057]], "Ge": [[7.671, 14.397, 12.178], [12.899, 11.507, 9.08], [10.953, 2.515, 3.973], [1.974, 5.347, 6.308], [10.102, 10.485, 0.057], [8.01, 6.591, 5.43], [0.118, 14.086, 6.962], [1.032, 9.242, 7.182], [9.139, 4.851, 10.264], [9.795, 13.482, 7.473], [5.414, 0.441, 10.931], [12.736, 0.647, 0.753], [3.975, 6.769, 7.126], [9.027, 10.197, 5.587], [6.261, 10.585, 8.835], [6.619, 5.917, 1.792]], "Te": [[13.277, 8.192, 0.513], [3.473, 9.184, 6.07], [7.548, 11.948, 6.951], [5.128, 8.055, 2.211], [3.998, 12.743, 11.111], [10.665, 12.544, 9.908], [1.342, 3.365, 7.826], [0.196, 13.472, 0.963], [10.837, 0.37, 2.471], [14.394, 6.878, 6.45], [0.299, 12.653, 10.454], [11.28, 5.063, 6.51], [7.785, 9.394, 0.483], [12.339, 4.486, 3.107], [2.346, 5.669, 2.139], [0.817, 10.084, 11.905], [11.1, 3.16, 10.881], [2.655, 13.382, 7.308], [6.893, 8.927, 4.776], [12.873, 5.068, 9.474], [8.845, 4.529, 7.635], [3.332, 8.985, 10.797], [9.586, 13.019, 14.291], [11.556, 1.611, 6.344], [1.689, 7.37, 9.165], [5.584, 3.006, 6.711], [5.795, 7.26, 10.615], [1.399, 5.096, 12.628], [5.888, 14.2, 3.703], [8.553, 0.736, 9.081], [11.726, 9.77, 12.734], [0.3, 7.514, 2.829], [3.364, 2.085, 11.162], [6.978, 3.504, 11.053], [5.178, 4.72, 9.005], [5.138, 3.787, 2.465], [9.461, 11.887, 3.589], [10.148, 6.224, 14.342], [7.305, 5.607, 13.863], [6.758, 11.794, 2.228], [5.859, 0.367, 8.325], [7.827, 10.961, 10.984], [12.996, 12.103, 6.51], [4.716, 2.49, 14.503], [3.809, 12.318, 1.445], [13.413, 6.11, 11.972], [14.222, 0.769, 9.239], [8.376, 3.046, 3.778], [8.996, 5.932, 2.901], [6.398, 0.261, 0.147], [11.234, 9.974, 2.425], [12.889, 8.945, 9.423], [1.86, 0.339, 12.801], [11.787, 14.369, 12.968], [14.166, 1.959, 12.449], [1.396, 3.974, 4.066], [10.755, 7.891, 5.988], [14.152, 1.085, 4.906], [8.931, 2.175, 12.935], [13.582, 3.126, 0.732], [3.242, 12.801, 4.472], [0.597, 11.019, 4.499], [8.1, 0.46, 5.132], [3.954, 8.139, 14.111], [6.842, 8.083, 8.14], [4.419, 5.554, 13.273], [2.515, 1.143, 3.913], [10.207, 8.617, 8.631], [5.438, 5.495, 5.151], [5.667, 11.319, 12.744], [2.162, 9.951, 2.283], [9.994, 7.097, 11.588]]}}, "structure_relaxed_by_dft": {"cubic_cell_side_angstrom": 14.761, "positions_angstrom": {"Ag": [[12.189, 4.161, 13.294], [11.776, 0.786, 9.635], [0.42, 10.769, 0.2], [13.7, 11.703, 2.638], [13.614, 12.297, 13.153], [3.132, 1.693, 6.844], [8.58, 1.78, 1.085], [1.099, 7.627, 13.725], [7.838, 8.545, 12.646], [2.635, 4.408, 10.18], [3.967, 10.656, 8.876], [2.711, 1.418, 1.128]], "Ge": [[7.636, 14.566, 12.469], [13.126, 11.775, 9.177], [11.067, 2.494, 3.856], [1.728, 5.312, 6.446], [10.333, 10.65, 0.071], [7.851, 6.691, 5.848], [0.144, 14.379, 6.969], [1.01, 9.235, 7.69], [9.425, 5.162, 10.214], [9.914, 13.896, 7.495], [5.471, 0.295, 11.054], [12.824, 0.557, 0.721], [3.69, 6.66, 7.371], [8.944, 10.291, 5.556], [6.521, 10.633, 9.046], [6.744, 6.084, 2.008]], "Te": [[13.585, 8.397, 0.454], [3.465, 9.222, 6.503], [7.759, 12.079, 7.117], [5.317, 8.257, 2.486], [4.067, 12.787, 11.063], [10.875, 12.941, 9.895], [1.245, 3.32, 8.014], [0.078, 13.591, 0.942], [10.783, 0.352, 2.345], [14.551, 7.07, 6.507], [0.338, 12.745, 10.626], [11.334, 5.076, 6.475], [8.004, 9.529, 0.588], [12.386, 4.437, 2.799], [2.314, 5.896, 2.161], [0.974, 10.252, 12.197], [11.342, 3.302, 10.749], [2.693, 13.686, 7.203], [6.723, 9.031, 5.025], [12.925, 5.249, 9.35], [8.956, 4.277, 7.516], [3.43, 8.998, 11.127], [9.736, 13.166, 14.433], [11.786, 1.729, 6.309], [1.846, 7.32, 9.491], [5.489, 3.203, 6.615], [5.954, 7.128, 10.993], [1.492, 5.03, 12.667], [5.985, 14.461, 3.611], [8.617, 0.82, 9.232], [11.958, 9.962, 12.909], [0.286, 7.69, 2.83], [3.506, 1.999, 11.641], [7.401, 3.993, 11.573], [5.187, 4.862, 8.986], [5.219, 3.941, 2.512], [9.77, 11.978, 3.726], [10.602, 6.074, 14.544], [7.549, 5.798, 14.338], [6.832, 11.941, 2.191], [5.94, 0.495, 8.427], [8.019, 11.08, 11.248], [13.359, 12.289, 6.592], [4.896, 2.769, 14.679], [4.014, 12.382, 1.366], [13.847, 6.218, 11.836], [14.526, 0.68, 9.34], [8.493, 3.103, 3.777], [8.986, 6.128, 3.375], [6.268, 0.31, 0.1], [11.527, 10.108, 2.451], [13.06, 9.235, 9.601], [1.957, 0.281, 13.389], [11.942, 14.577, 13.124], [14.478, 1.753, 12.646], [1.276, 4.098, 4.06], [10.641, 8.188, 6.317], [14.337, 1.101, 4.881], [9.066, 2.126, 12.94], [13.746, 3.043, 0.538], [3.321, 13.133, 4.442], [0.889, 11.249, 4.536], [8.253, 0.38, 5.003], [3.751, 8.187, 14.693], [7.187, 8.102, 8.518], [4.676, 5.849, 13.567], [2.464, 1.364, 3.889], [10.292, 8.886, 8.982], [5.323, 5.709, 5.222], [5.677, 11.32, 12.781], [2.296, 10.182, 2.227], [10.317, 7.256, 12.058]]}}, "run_times": ["melt and quench on the learned potential PET-MAD-S 1.6 (with VASP's single points, to correct its pressure), 6 runs (100 atoms): 4,481 to 6,094 s each on 4 vCPUs (AMD EPYC).", "r²SCAN+rVV10 relaxation in VASP, 6 runs (100 atoms): 717 to 4,067 s each on 16 vCPUs (AMD EPYC, Intel Xeon).", "a step, with no result, 4 runs: 78 to 155 s each on 16 vCPUs (AMD EPYC, Intel Xeon).", "r²SCAN+rVV10 elastic constants in VASP, 5 runs (100 atoms): 783 to 2,029 s each on 16 vCPUs (AMD EPYC, Intel Xeon).", "HSE06 levels in VASP, 4 runs (100 atoms): 336 to 352 s each on 16 vCPUs (AMD EPYC).", "r²SCAN optical spectrum in VASP, 4 runs (100 atoms): 745 to 1,123 s each on 16 vCPUs (AMD EPYC).", "r²SCAN+rVV10 elastic constants in VASP, with no result: 200 s on 16 vCPUs (Intel Xeon)."]}